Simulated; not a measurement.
{"formula": "CsK2PbCl5", "space_group": "Immm", "property": "band gap", "method": {"name": "HSE06, without phonons or spin–orbit coupling, but for the values that name the coupling", "program": "dft", "known_error": "In our tests on ten halides of Tl or Pb, HSE06 without spin–orbit coupling missed the measured gap by 0.3 eV on average, either way."}, "notes": ["The change that spin–orbit coupling makes to the gap is from HSE06 made self-consistent with it.", "In our tests on five halides of Tl or Pb, HSE06's gap with the coupling was 0.4 to 1.0 eV narrower than the measured one.", "Coordinates of k are in the reciprocal axes of the conventional cell."], "values": {"band_gap_eV": 3.98, "gap_type": "indirect", "valence_top_at": "zone-boundary point k = (0.5, 0.5, 0)", "conduction_bottom_at": "zone-boundary point k = (0.5, 0, 0.5)", "least_direct_gap_eV": 4.09, "least_direct_gap_at": "zone-boundary point k = (0.5, 0.5, 0)", "band_gap_with_spin_orbit_eV": 3.29, "least_direct_gap_with_spin_orbit_eV": 3.38}, "structure": {"cell": {"a": 5.453, "b": 7.606, "c": 15.211}, "sites": [["Cs", "2a", 0, 0, 0], ["K", "4j", 0.5, 0, 0.2953], ["Pb", "2c", 0.5, 0.5, 0], ["Cl", "2d", 0.5, 0, 0.5], ["Cl", "8l", 0, 0.2514, 0.361]], "relaxed_in": "r²SCAN+rVV10", "starting_structure": "a calculated one from the Alexandria database"}, "ground_state": {"method": "r²SCAN+rVV10", "program": "dft", "energy_above_hull_meV_per_atom": 67, "band_gap_eV": 3.53, "band_gap_with_spin_orbit_eV": 2.83, "magnetic_order": "none"}, "run_times": {"this_property": ["HSE06 single point with band energies, 2 runs (9 atoms, 16 k-points): 9 s (bands at 2 k-points) and 19 s (bands at 1 k-point) on 16 vCPUs (Intel Xeon).", "HSE06+SOC single point with band energies (9 atoms, 16 k-points, bands at 1 k-point): 43 s on 16 vCPUs (Intel Xeon).", "Together these used 19 vCPU-minutes."]}}